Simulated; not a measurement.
{"formula": "C13H19NO2", "space_group": "Cc", "property": "refractive index and optical absorption", "method": {"name": "r²SCAN+rVV10 by independent particles, moved to HSE06's gap, without excitons, local fields, phonons or spin–orbit coupling", "program": "dft", "known_error": "In our tests on three crystals of molecules or rare-gas atoms the refractive index was 6 to 9% too high, partly because their relaxed cells are denser than the measured ones."}, "notes": ["Local fields, which are strong in a molecule or a molecular ion, would lower the index most along its bonds, and can halve the birefringence, though they hardly changed a carbonate's.", "The onsets rest on HSE06's gap, which is too narrow in such crystals, and leave out excitons, which lower a real edge and so take back much of that error, or reverse it. In our two tests, that gap lay 0.3 and 0.4 eV above the measured edge of absorption.", "Coordinates of k are in the reciprocal axes of the conventional cell.", "The remaining notes are on the crystal's structure and ground state.", "In a crystal of molecules, the gap in r²SCAN+rVV10 was typically 35 to 45% narrower than by G₀W₀ in our tests."], "structure": {"cell": {"a": 5.898, "b": 16.799, "c": 11.359, "beta": 96.52}, "sites": [["C", "4a", 0, 0.0337, 0], ["C", "4a", 0.0189, 0.4059, 0.7916], ["C", "4a", 0.0258, 0.1004, 0.8135], ["C", "4a", 0.015, 0.3421, 0.8865], ["C", "4a", 0.1182, 0.0493, 0.9035], ["C", "4a", 0.1579, 0.4491, 0.6127], ["C", "4a", 0.1962, 0.3815, 0.4185], ["C", "4a", 0.257, 0.3227, 0.9405], ["C", "4a", 0.2653, 0.2596, 0.0366], ["C", "4a", 0.2873, 0.4319, 0.5093], ["C", "4a", 0.312, 0.3653, 0.3217], ["C", "4a", 0.3905, 0.3632, 0.7473], ["C", "4a", 0.3966, 0.2988, 0.8411], ["H", "4a", -0.0204, 0.4627, 0.5823], ["H", "4a", 0.0362, 0.295, 0.632], ["H", "4a", 0.0734, -0.0063, 0.0693], ["H", "4a", 0.0298, 0.3549, 0.4226], ["H", "4a", 0.0731, 0.2125, 0.3769], ["H", "4a", 0.0898, 0.4614, 0.8326], ["H", "4a", 0.0791, 0.1601, 0.6738], ["H", "4a", 0.1356, 0.2729, 0.0963], ["H", "4a", 0.2311, 0.5018, 0.6605], ["H", "4a", 0.224, 0.2007, -0.002], ["H", "4a", 0.2831, 0.0226, 0.8962], ["H", "4a", 0.236, 0.3269, 0.2514], ["H", "4a", 0.332, 0.3772, 0.9824], ["H", "4a", 0.328, 0.2432, 0.8009], ["H", "4a", 0.3465, 0.0808, 0.2502], ["H", "4a", 0.4112, 0.1369, 0.4544], ["H", "4a", 0.4714, 0.4178, 0.7864], ["H", "4a", 0.4341, 0.212, 0.3477], ["H", "4a", 0.4855, 0.3449, 0.6747], ["O", "4a", -0.012, 0.2408, 0.6003], ["O", "4a", 0.1458, 0.114, 0.7211], ["N", "4a", 0.1555, 0.3819, 0.6968]], "relaxed_in": "r²SCAN+rVV10", "starting_structure": "a measured one from the Crystallography Open Database"}, "values": {"refractive_index_at_long_wavelengths": 1.69, "electronic_permittivity": 2.87, "refractive_index_at_589_nm": 1.72, "refractive_index_at_589_nm_by_polarisation": {"along b": 1.67, "at 44° from a": 1.69, "at 38° from c": 1.81}, "birefringence_at_long_wavelengths": 0.122, "birefringence_at_589_nm": 0.139, "abbe_number": 32, "onset_of_direct_absorption_at_1_per_μm_eV": 4.86, "onset_above_band_gap_eV": 0.0, "onset_of_direct_absorption_at_10_per_μm_eV": 4.94, "direct_absorption_at_589_nm_per_μm": 0, "efficiency_of_an_ideal_solar_cell_0.5_μm_thick_by_direct_absorption_percent": 0.0}, "ground_state": {"method": "r²SCAN+rVV10", "program": "dft", "energy_above_hull_meV_per_atom": 130, "magnetic_order": "none"}, "notes_on_the_results": {"notes": ["Every transition is moved up by 0.83 eV, which makes the least direct gap 4.86 eV, as in HSE06. That is also its band gap.", "The transition across r²SCAN+rVV10's least direct gap, at the zone-boundary point k = (0.5, 0.5, 0), is weak: its Kane energy 2|p|²/m is 0.24 eV, as a mean over polarisations. The first transition at that point whose mean Kane energy is 1 eV or more lies 0.52 eV higher. But absorption is strong just above that gap, so the transition across the least direct gap doesn't describe the edge.", "Some polarisation reaches 1 per μm at 4.86 eV, and at 4.95 eV all of them do, a spread of 0.09 eV. The first polarisation lies along b and the last at 22° from c, 90° apart.", "Up to 12 eV, the mean ε₂, smoothed by 0.1 eV, has peaks of 3.2 at 5.5 eV, 2.0 at 6.4 eV and 1.1 at 8.0 eV."]}, "run_times": {"this_property": ["HSE06 single point with band energies (70 atoms, 12 k-points, bands at 3 k-points): 33 s on 16 vCPUs (AMD EPYC).", "r²SCAN+rVV10 single point with independent-particle optics (70 atoms, 45 k-points, 238 bands, k·p interpolation between the k-points): 37 s on 16 vCPUs (AMD EPYC).", "r²SCAN+rVV10 single point with independent-particle optics (70 atoms, 45 k-points, 1 k-point for the optics, 99 empty bands): 34 s on 16 vCPUs (AMD EPYC).", "Together these used 28 vCPU-minutes."]}}